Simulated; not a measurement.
{"formula": "Ac(NO3)2Br", "space_group": "C2/c", "property": "Bader charges", "method": {"name": "r²SCAN, with Bader's analysis of the density", "program": "our DFT code", "known_error": "In our tests on over 100 crystals, our DFT code's and VASP's mean charges of an element differed by 0.01 e in the median, and by about 0.3 e at most, in perchlorates, where our DFT code's match a calculation with all the electrons."}, "notes": ["Sites are numbered by element in the order of the structure's list, and are given only where an element's atoms differ by 0.05 e or more.", "A Bader charge is not an oxidation state: in a salt it's usually smaller, and in an alloy it also counts how the atoms share the space.", "Our own script averages the atoms' charges, and gives any maximum of the density on a bond between two like atoms of a non-metal or metalloid to those atoms.", "The values leave out spin–orbit coupling.", "The remaining notes are on the crystal's structure and ground state.", "The gap in r²SCAN is typically 20 to 30% too narrow, by our tests.", "With spin–orbit coupling a gap in r²SCAN is usually too narrow, so it needn't be nearer the real one than the gap without."], "structure": {"cell": {"a": 6.244, "b": 11.637, "c": 8.845, "beta": 95.24}, "sites": [["Ac", "4e", 0, 0.0899, 0.25], ["N", "8f", 0.2467, 0.3692, 0.3476], ["Br", "4e", 0, 0.6286, 0.25], ["O", "8f", 0.1323, 0.2904, 0.3843], ["O", "8f", 0.1538, 0.0667, 0.5508], ["O", "8f", 0.2287, 0.1077, 0.7871]], "relaxed_in": "r²SCAN", "starting_structure": "a calculated one from the Alexandria database"}, "values": {"mean_charges_e": {"Ac": 2.41, "N": 0.92, "Br": -0.71, "O": -0.59}, "charges_of_unlike_sites_e": {"O1": -0.55, "O2": -0.67, "O3": -0.55}, "mean_basin_volumes_Å3": {"Ac": 22.9, "N": 5.5, "Br": 38.4, "O": 13.9}}, "ground_state": {"method": "r²SCAN", "program": "our DFT code", "energy_above_hull_meV_per_atom": 16, "magnetic_order": "none"}, "notes_on_the_results": {"notes": ["The basins leave out 3% of the cell, where the density is under 0.001 electrons per bohr³."]}, "run_times": {"this_property": ["Our DFT code, r²SCAN single point with Bader charges (20 atoms, 144 k-points): 23 s on 16 vCPUs (Intel Xeon)."]}}